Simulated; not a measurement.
{"formula": "C12H2F8N2S4", "space_group": "P2_1/c", "property": "orbital make-up of the electronic states", "method": {"name": "r²SCAN+rVV10, with Löwdin's projections of the states", "program": "our DFT code", "known_error": "In our tests on 61 crystals, our DFT code and VASP agreed within 0.05 eV on a centre and 1 point on a share nine times in ten, but another choice of orbitals often changes a share by 10 to 60% of itself, and typically moves a centre by 0.1 eV, or by 0.3 for an early metal's d and 0.7 for a metal's p."}, "notes": ["Our DFT code projects the states on free atoms' orbitals, made orthogonal by Löwdin's method, and our own script averages over energy, so counts and shares are approximate.", "A shell's centre is the mean energy of the middle 80% of its filled states, over all its element's atoms, and its marks are the means around their 10% and 90% points. Its count includes its share of the bonds, so a formally empty shell has one too.", "Energies are from the valence-band top, and states are counted down to −12 eV. A shell may have gaps between its marks, so its centre is a mean and needn't be a level. Weight in a distant band can pull a mark far out, and the centre too.", "The shares of the highest filled and the lowest empty state are means over any states that are degenerate with them. Those within 0.3 eV can differ, since a flatter band nearby can outweigh that state.", "The rest of the states lies in shells that aren't named, such as most elements' outer s, or in no orbital, as between the atoms.", "The remaining notes are on the crystal's structure and ground state.", "In a crystal of molecules, the gap in r²SCAN+rVV10 was typically 35 to 45% narrower than by G₀W₀ in our tests."], "caution": "Some of these results are doubtful; see the notes after them.", "structure": {"cell": {"a": 12.116, "b": 5.278, "c": 13.44, "beta": 124.53}, "sites": [["C", "4e", 0.1184, 0.1263, 0.3897], ["C", "4e", 0.1373, 0.2049, 0.977], ["C", "4e", 0.1856, 0.1631, 0.3355], ["C", "4e", 0.224, 0.0017, 0.0099], ["C", "4e", 0.2739, 0.1357, 0.8676], ["C", "4e", 0.2943, 0.5361, 0.4574], ["H", "4e", 0.4026, 0.7221, 0.9276], ["N", "4e", 0.3744, 0.7497, 0.9853], ["S", "4e", 0.3542, 0.0873, 0.7933], ["S", "4e", 0.4909, 0.6491, 0.1262], ["F", "4e", 0.0356, 0.5696, 0.8586], ["F", "4e", 0.0699, 0.2361, 0.0264], ["F", "4e", 0.1655, -0.0043, 0.2525], ["F", "4e", 0.2341, 0.6647, 0.5895]], "relaxed_in": "r²SCAN+rVV10", "starting_structure": "a measured one from the Crystallography Open Database"}, "values": {"filled_shells": {"C 2p": {"electrons_per_atom": 2.3, "centre_eV": -5.91, "lower_mark_eV": -10.3, "upper_mark_eV": -0.8}, "H 1s": {"electrons_per_atom": 0.5, "centre_eV": -7.62, "lower_mark_eV": -10.7, "upper_mark_eV": -2.5}, "N 2p": {"electrons_per_atom": 3.6, "centre_eV": -5.46, "lower_mark_eV": -9.8, "upper_mark_eV": -0.7}, "S 3p": {"electrons_per_atom": 3.8, "centre_eV": -3.03, "lower_mark_eV": -7.2, "upper_mark_eV": -0.7}, "F 2p": {"electrons_per_atom": 5.2, "centre_eV": -6.5, "lower_mark_eV": -9.6, "upper_mark_eV": -3.7}}, "shares_within_0.3_eV_of_the_valence_band_top_percent": {"C 2p": 47, "N 2p": 23, "S 3p": 17, "F 2p": 9, "the rest": 4}, "shares_within_0.3_eV_of_the_conduction_band_bottom_percent": {"C 2p": 44, "S 3p": 40, "F 2p": 3, "N 2p": 1, "the rest": 12}, "shares_of_the_highest_filled_state_percent": {"C 2p": 49, "N 2p": 23, "S 3p": 13, "F 2p": 11, "the rest": 4}, "shares_of_the_lowest_empty_state_percent": {"C 2p": 45, "S 3p": 39, "F 2p": 3, "N 2p": 1, "the rest": 12}}, "ground_state": {"method": "r²SCAN+rVV10", "program": "our DFT code", "energy_above_hull_meV_per_atom": 314, "magnetic_order": "none"}, "notes_on_the_results": {"notes": ["What a shell has below the lowest energy that is counted, as in the 2s bands of N, O and F, is left out, so its count can be short. That limit may run through a band here, so the marks and centres of C 2p and H 1s may depend on it.", "The remaining notes are on the crystal's structure and ground state.", "Its volume ends 6% smaller than in the measured structure from which it began. The calculation leaves out thermal and zero-point expansion."]}, "run_times": {"this_property": ["Our DFT code, r²SCAN+rVV10 single point with density of states (56 atoms, 45 k-points, 275-point k-mesh for the density of states): 82 s on 16 vCPUs (AMD EPYC)."]}}